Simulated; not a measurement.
{"formula": "Mn3OF5", "space_group": "P1", "property": "magnetic ground state among collinear orders", "method": {"name": "r²SCAN+U (U = 1.7 eV on Mn)", "program": "dft", "known_error": "On oxides and halides with a U in our tests, it told rightly whether a magnet has a net moment or is an antiferromagnet in 158 of 184, missed measured ordered moments by 0.3 μB on average, and gave an order to 10 of 11 that really have none. Its competing phases and elements may have used any of our builds. Put on one zero, their energies agreed within 0.13 meV per atom in nine of ten, but about one magnetic run in fifty ended in another state."}, "notes": ["The moments are spins alone, and a site's is that within a sphere whose radius is about 0.4 of its atom's shortest bond.", "A label such as Mn1 counts that element's sites, in the structure's order.", "In our tests on five chlorides and bromides, the gap in r²SCAN with a U was up to 1.5 eV too narrow. We have tested no fluoride, whose gap may be several eV too narrow."], "caution": "Some of these results are doubtful; see the notes after them.", "structure": {"cell": {"a": 5.748, "b": 5.791, "c": 7.436, "alpha": 73.98, "beta": 74.02, "gamma": 72.06}, "sites": [["Mn", "1a", 0, 0, 0], ["Mn", "1a", 0.0036, 0.9844, 0.4759], ["Mn", "1a", 0.2966, 0.3056, 0.1489], ["Mn", "1a", 0.3237, 0.311, 0.6683], ["Mn", "1a", 0.6621, 0.6473, 0.8211], ["Mn", "1a", 0.6811, 0.6012, 0.3115], ["O", "1a", 0.22, 0.2327, 0.953], ["O", "1a", 0.975, 0.2965, 0.3162], ["F", "1a", 0.0357, 0.6481, 0.6393], ["F", "1a", 0.0806, 0.0896, 0.6806], ["F", "1a", 0.3006, 0.6809, 0.9925], ["F", "1a", 0.3724, 0.9094, 0.3236], ["F", "1a", 0.4079, 0.3904, 0.3519], ["F", "1a", 0.5809, 0.5278, 0.6117], ["F", "1a", 0.6341, 0.008, 0.6438], ["F", "1a", 0.6572, 0.282, 0.0066], ["F", "1a", 0.7813, 0.7455, 0.021], ["F", "1a", 0.8992, 0.8517, 0.3]], "relaxed_in": "r²SCAN+U (U = 1.7 eV on Mn)", "starting_structure": "a calculated one from the Materials Project"}, "values": {"magnetic_order": "antiferromagnetic", "kind_of_order_is_decided_in_this_method": true, "net_moment_μB_per_formula_unit": 0.0, "site_moments_μB": {"Mn1": [4.13, -4.13], "Mn2": [3.5, -3.5], "Mn3": [3.36, -3.36], "Mn4": [4.07, -4.07], "Mn5": [4.21, -4.21], "Mn6": [4.09, -4.09], "O1": [0.03, -0.03], "O2": [0.11, -0.11], "F1": [0.04, -0.04], "F4": [0.04, -0.04], "F7": [0.03, -0.03], "F9": [0.03, -0.03]}, "list_of_orders": [{"order": "the ground state's order (spins opposed in none of the Mn2–Mn3 pairs at 3.07 Å, all of the Mn1–Mn4 pairs at 3.15 Å, all of the Mn4–Mn6 pairs at 3.29 Å, none of the Mn2–Mn5 pairs at 3.33 Å, all of the Mn1–Mn6 pairs at 3.37 Å, none of the Mn2–Mn4 pairs at 3.82 Å, all at 3.84 Å, all of the Mn1–Mn5 pairs at 3.88 Å and half of the Mn2–Mn6 pairs at 3.89 Å)", "energy_meV_per_magnetic_atom": -4.0}, {"order": "spins opposed in none of the Mn2–Mn3 pairs at 3.07 Å, none of the Mn1–Mn4 pairs at 3.15 Å, none of the Mn4–Mn6 pairs at 3.29 Å, all of the Mn2–Mn5 pairs at 3.33 Å, none of the Mn1–Mn6 pairs at 3.37 Å, none of the Mn2–Mn4 pairs at 3.82 Å, none at 3.84 Å, all of the Mn1–Mn5 pairs at 3.88 Å and none of the Mn2–Mn6 pairs at 3.89 Å", "energy_meV_per_magnetic_atom": -3.1}, {"order": "spins opposed in none of the Mn2–Mn3 pairs at 3.07 Å, all of the Mn1–Mn4 pairs at 3.15 Å, none of the Mn4–Mn6 pairs at 3.29 Å, none of the Mn2–Mn5 pairs at 3.33 Å, none of the Mn1–Mn6 pairs at 3.37 Å, none of the Mn2–Mn4 pairs at 3.82 Å, none at 3.84 Å, none of the Mn1–Mn5 pairs at 3.88 Å and half of the Mn2–Mn6 pairs at 3.89 Å", "energy_meV_per_magnetic_atom": -1.7}, {"order": "parallel spins", "energy_meV_per_magnetic_atom": 0}, {"order": "spins opposed in all of the Mn2–Mn3 pairs at 3.07 Å, all of the Mn1–Mn4 pairs at 3.15 Å, all of the Mn4–Mn6 pairs at 3.29 Å, none of the Mn2–Mn5 pairs at 3.33 Å, none of the Mn1–Mn6 pairs at 3.37 Å, all of the Mn2–Mn4 pairs at 3.82 Å, all at 3.84 Å, none of the Mn1–Mn5 pairs at 3.88 Å and none of the Mn2–Mn6 pairs at 3.89 Å", "energy_meV_per_magnetic_atom": 16.3}]}, "ground_state": {"method": "r²SCAN+U", "program": "dft", "energy_above_hull_meV_per_atom": 36}, "notes_on_the_results": {"notes": ["By their coarse meshes of k-points, the list's energies can be several meV off.", "Another structure of this formula, one from the Materials Project in space group C2/m, lies 15 meV per atom below the crystal.", "Spins are parallel out to 3.06 Å, and opposed in all of the Mn1–Mn4 pairs at 3.14 Å and in all of the Mn4–Mn6 pairs at 3.28 Å.", "This is the lowest state found from 49 collinear starts. The list's distances and energies, per Mn, are from rougher runs with fewer k-points, on the structure relaxed from parallel spins. With the two compared states relaxed and with the full k-points, this state lies 5.5 meV per Mn below parallel spins. The list leaves out further states, from −1.4 up.", "The electrons with a U may settle in several states, and this is the lowest that a search found in this cell."]}}